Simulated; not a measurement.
{"formula": "Bi4GeTe7", "space_group": "P-3m1", "property": "point defect", "of": {"defect": "Te vacancy", "site": ["Te", "2d", "1/3", "2/3", 0.6549]}, "method": {"name": "r²SCAN+rVV10 supercell at one k-point, searched from several starting structures in PBEsol, corrected for its size, and set against HSE06's band edges", "program": "VASP 6.6.1, with our DFT code for the band edges and the permittivity, and pydefect 0.10.1 for the correction", "known_error": "Seven anion vacancies' levels were 0.6 eV from measured ones on average; formation energies were 0.5 eV off for Schottky and Frenkel pairs, nearly all in halides, and a like calculation of neutral oxygen vacancies was 0.8 eV off."}, "notes": ["Only the nearest neighbours are listed, so longer bonds may be left out.", "The remaining notes are on the crystal's structure and ground state.", "Without spin–orbit coupling, the gap in r²SCAN+rVV10 of a compound of Pb, Bi or Po can be far wider than the real one, as it is in PbTe and Bi₂Te₃.", "With spin–orbit coupling a gap in r²SCAN+rVV10 is usually too narrow, so it needn't be nearer the real one than the gap without."], "caution": "Some of these results are doubtful; see the notes after them.", "structure": {"cell": {"a": 4.359, "c": 24.436}, "sites": [["Bi", "2d", "1/3", "2/3", 0.1523], ["Bi", "2d", "1/3", "2/3", 0.4159], ["Ge", "1a", 0, 0, 0], ["Te", "1b", 0, 0, 0.5], ["Te", "2c", 0, 0, 0.2231], ["Te", "2d", "1/3", "2/3", 0.6549], ["Te", "2d", "1/3", "2/3", 0.9329]], "relaxed_in": "r²SCAN+rVV10", "starting_structure": "a calculated one from the Materials Project"}, "values": {"host_band_gap_eV": 0.95, "stable_charges": [0, -2], "further_charges_may_be_stable": true, "transition_levels": [{"charges": "0/-2", "above_valence_band_eV": 0.69, "below_conduction_band_eV": 0.27}], "formation_energy_with_fermi_level_at_valence_band_top_eV": {"0": 1.51, "-1": 2.29, "-2": 2.89}, "formation_energy_with_fermi_level_in_mid_gap_eV": 1.51, "growth_for_these_energies": {"favours_the_defect": "most", "chemical_potentials_from_elements_at_0_K_eV": {"Te": -0.18}, "in_equilibrium_with": ["the phases into which the crystal would decompose, in its place", "elemental Ge", "solid Bi₂Te₃ from the Materials Project"]}, "capture_of_a_carrier": {"charge_before": -2, "captures": "hole", "zero_phonon_line_eV": 0.59, "relaxation_energy_eV": 0.4, "mean_phonon_energy_meV": 7, "huang_rhys_factor": 55.8, "classical_barrier_to_nonradiative_capture_eV": 0.02, "emission_peak_if_radiative_eV": null, "emission_width_at_300_K_eV": null}}, "ground_state": {"method": "r²SCAN+rVV10", "program": "our DFT code", "energy_above_hull_meV_per_atom": 11, "magnetic_order": "none"}, "notes_on_the_results": {"notes": ["Charges from +2 to −2 were calculated, in a supercell of 84 atoms whose images lie 11.5 Å apart. There, at one mean-value k-point, away from Γ, VASP relaxed 16 defect structures with PBEsol, and then, with r²SCAN+rVV10, the best at each charge that the defect held. A relaxation stops, often at its first step in the second functional, once it is predicted to gain under 4 meV more in the first or 8 meV in the second, and that gain is counted. One that runs out of steps may have up to 50 meV left. The size correction (after Kumagai and Oba) uses a static permittivity taken as 28 to over 200 by axis. In our DFT code's perturbation theory with r²SCAN a polar vibration is too near zero in frequency to fix the permittivity, and that vibration is taken as real and very soft. Of three sites it is on the one that is lowest at a charge of +2, by 0.09 and 0.25 eV in PBEsol. Its other charges were started only there, and on another site its levels may differ. Of the four sites that Te has, only three were calculated.", "Aligned by the mean electrostatic potential, HSE06's valence-band top lies 0.14 eV below r²SCAN+rVV10's, and its conduction-band bottom 0.03 eV above r²SCAN+rVV10's, whose gap is 0.79 eV with the supercell's settings. Spin–orbit coupling is left out, and may narrow that gap by up to about 1 eV. Unless it is said below, a deep level stays put while those edges move, so its depth changes by that edge's shift.", "The level (0/−2) takes more than one electron at once, but there the charge −1 lies 0.09 eV higher, so near that a negative U isn't shown.", "At a charge of +2, its 3 nearest Bi (at first 3.05 Å away) move about 0.25 Å outwards. At a charge of 0, its 3 nearest Bi (at first 3.05 Å away) move about 0.1 Å inwards. At a charge of −2, one Bi atom nearby moves 1.3 Å towards the site, and then has 4 Te at 3.02 to 3.60 Å and 2 Bi at 3.17 to 3.29 Å.", "These energies put the crystal 11 meV per atom above its competing phases of other formulas, which is within the functional's error, so it is taken as level with them, which narrows the chemical potentials' range or fixes them.", "At a charge of −2 the defect can capture a hole from the valence-band top, which frees 0.59 eV. The atoms then move, by 17.3 amu^½ Å in mass-weighted distance, and give 0.40 eV to phonons, so the emission peaks at 0.20 eV. Of that relaxation, 0.05 eV is the correction for the cell's size, mostly for the ions' polarisation beyond it. The motion and its forces are only those within the cell. By the forces that set off that motion, the phonons' mean energy is 7 meV, and so the Huang–Rhys factor is 56. That makes the band 0.13 eV wide at half its height in the cold, and 0.34 eV at 300 K. The two states' parabolas cross 0.02 eV up, which is the classical barrier to capture without light. Any error in HSE06's gap passes into these energies. This capture is at the level (−1/−2), 0.59 eV above the valence-band top and 0.36 eV below the conduction-band bottom. That isn't among the levels above, since the state at a charge of −1 misses being stable by 0.09 eV where it comes nearest. In that state, with one unpaired electron and 56% of the atoms' spin on two Bi, its 3 nearest Bi (at first 3.05 Å away) move about 0.25 Å inwards. Stiff modes rule the phonons' mean energy, so the Huang–Rhys factor is a lower bound. By these energies so much of what the capture frees goes to phonons that it would hardly give light, so its peak and width are only for information. In our tests in GaN, this method's emission peaks were 0.15 to 0.9 eV too low.", "That near the conduction-band bottom, and at so high a charge, (0/−2) may not lie in the gap at all, given the error of the correction for the cell's size. Not every starting structure settled in the search for a distortion that traps an electron at a charge of +2, so a lower state at a charge of +1 may have been missed.", "The charge +1 misses being stable by 0.23 eV. But its hole is taken to move with the valence-band top from r²SCAN to HSE06, which adds 0.14 eV, while those at +2 aren't, in much the same structure. So it may be stable, and its energy and levels aren't settled. Whether a charge more positive than 0 is stable isn't known, since that turns on an energy that this method can't give.", "These numbers aren't settled, and are only for information. With the Fermi level at the valence-band top, the formation energy came out at 0.66 eV at a charge of +2 and 1.32 eV at +1. Counted from the valence-band top, the runs put the level (+2/0) at 0.43 eV."]}, "run_times": {"this_property": ["Our DFT code, r²SCAN single point, 2 runs (12 atoms): 7 s (27 k-points) and 13 s (144 k-points) on 4 vCPUs (AMD EPYC).", "Our DFT code, r²SCAN single point with band energies (12 atoms, 98 k-points, bands at 39 k-points): 8 s on 16 vCPUs (AMD EPYC).", "Our DFT code, r²SCAN single point with band energies, 2 runs (12 atoms, 98 k-points): 11 s (bands at 3 k-points) and 43 s (bands at 4 k-points) on 4 vCPUs.", "Our DFT code, HSE06 single point with band energies (12 atoms, 36 k-points, bands at 5 k-points): 1.9 min on 16 vCPUs (AMD EPYC).", "Our DFT code, r²SCAN DFPT Γ-point phonons, permittivity and Born charges with their ground state (12 atoms, 98 k-points, 363-point k-mesh for the density and further k-points of its own for the field's response): 2.9 min on 16 vCPUs (AMD EPYC).", "Our DFT code, r²SCAN DFPT Γ-point phonons with their ground state (12 atoms, 288 k-points): 3.2 min on 16 vCPUs (AMD EPYC).", "pydefect, finite-size charge corrections, 20 runs: 3 to 6 s each on 4 vCPUs, summing to 74 s.", "Its runs, timed or not, include those on the perfect crystal, and any on an element, but not those behind its hull of competing phases."]}}